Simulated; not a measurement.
{"formula": "MgTi2O4", "space_group": "I4_1/a", "property": "magnetic ordering temperature, exchange couplings and magnons", "method": {"name": "r²SCAN+U (U = 1.4 eV on Ti) fit to collinear orders' energies, with a classical Monte Carlo", "program": "The DFT code and UppASD 6.0.2", "known_error": "On oxides and fluorides with a U it was mostly too low, and came within a quarter of the measured ordering temperature for 7 of 9 in our first test but only 1 of 11 in a second, where it gave 0.1 to 2 times the measured one, and it was far too high for a ferromagnetic iodide."}, "notes": ["The couplings are from the energies of collinear orders, with the relaxed crystal held. 23 runs were made, in cells of up to 56 atoms. The k-meshes have 32 to 64 points.", "The magnons are from linear spin-wave theory without anisotropy.", "The Curie–Weiss temperature is much rougher than an ordering temperature, and can have the wrong sign where couplings compete.", "A coupling's neighbours are the number of such pairs that an atom of its first site has, on average.", "With the same couplings, quantum spins S would have mean-field and Curie–Weiss temperatures (S + 1)/S times as large as these classical ones.", "With a U the couplings and magnons may still be too strong. Classical spins order too low, which can hide that in the temperature.", "The remaining notes are on the crystal's structure and ground state.", "r²SCAN+U can choose the wrong magnetic order, or give one to a crystal that really has none.", "A U can give moments to a compound with one d electron that really has none, as it does the metal SrVO₃, and VO₂, whose ions really pair.", "With a U, an order of the d orbitals can distort a crystal far more than it really does."], "caution": "Some of these results are doubtful; see the notes after them.", "values": {"neel_temperature_K": 30, "mean_field_temperature_K": 67, "curie_weiss_temperature_K": -16, "model_keeps_the_order": true, "magnon_bandwidth_meV": 48, "fastest_magnon_speed_km_per_s": 8.6, "slowest_magnon_speed_km_per_s": 6.9, "mean_spins_with_what_they_induce_μB": {"Ti": 1.0}, "chief_couplings": [{"pair": "Ti–Ti", "distance_Å": 3.03, "neighbours": 2, "spins": "opposed", "J_meV": -7.2}, {"pair": "Ti–Ti", "distance_Å": 3.03, "neighbours": 4, "spins": "half opposed", "J_meV": 3.74}, {"pair": "Ti–Ti", "distance_Å": 5.24, "neighbours": 4, "spins": "half opposed", "J_meV": 0.19}, {"pair": "Ti–Ti", "distance_Å": 5.26, "neighbours": 4, "spins": "parallel", "J_meV": -0.35}, {"pair": "Ti–Ti", "distance_Å": 6.04, "neighbours": 2, "spins": "parallel", "J_meV": 0.07}, {"pair": "Ti–Ti", "distance_Å": 6.07, "neighbours": 2, "spins": "opposed", "J_meV": -1.64}, {"pair": "Ti–Ti", "distance_Å": 6.07, "neighbours": 4, "spins": "opposed", "J_meV": -0.17}, {"pair": "Ti–Ti", "distance_Å": 6.76, "neighbours": 2, "spins": "opposed", "J_meV": -0.12}, {"pair": "Ti–Ti", "distance_Å": 6.76, "neighbours": 4, "spins": "half opposed", "J_meV": 0.03}, {"pair": "Ti–Ti", "distance_Å": 6.81, "neighbours": 4, "spins": "half opposed", "J_meV": -0.04}]}, "structure": {"origin_choice": 2, "cell": {"a": 6.038, "c": 8.625}, "sites": [["Mg", "4a", 0, 0.25, 0.125], ["Ti", "8d", 0, 0, 0.5], ["O", "16f", 0.0116, 0.0211, 0.7442]], "relaxed_in": "r²SCAN+U (U = 1.4 eV on Ti)", "starting_structure": "a calculated one from the Materials Project"}, "ground_state": {"method": "r²SCAN+U", "program": "dft", "energy_above_hull_meV_per_atom": 0, "magnetic_order": "antiferromagnetic"}, "notes_on_the_results": {"notes": ["They are fitted to E = −Σ J e·e over pairs of unit vectors, so a positive J favours parallel spins. There are 14 couplings, out to 6.8 Å, which take in those of longer bonds. Of the couplings, 3 are too small to tell from none, and taken as none. The fit has no separate term for one bond within that reach. The fit misses the energies by 0.03 meV per spin, where those energies span 26 meV per spin.", "All of one atom's couplings add up to: Ti +17.4 meV. In such a sum each counts as positive where it favours this order. In the model, parallel spins lie 11 meV per spin above this order, with the structure held.", "In the model this order is stable against every small turn, so no spiral, canting or other order lies lower.", "Couplings that oppose this order cancel 35% of those that favour it. The Monte Carlo's figure is sensitive to errors in that share.", "The remaining notes are on the crystal's structure and ground state.", "The crystal's relaxation began in space group Fd-3m with 14 atoms in the primitive cell, and didn't keep that symmetry."]}, "run_times": {"this_property": ["r²SCAN+U single point, 23 runs (spin-polarised): from 25 s (28 atoms, 64 k-points) to 3.8 min (56 atoms, 36 k-points) on 16 vCPUs, summing to 40 min.", "UppASD, classical Heisenberg Monte Carlo temperature scan with the model's ground state and spin waves (8 spins and 128 couplings per cell, supercells of some thousands of spins): 25 s on 16 vCPUs (AMD EPYC).", "Together these used 11 vCPU-hours."]}}